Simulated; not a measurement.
{"formula": "NiPdPtAu", "space_group": "P4mm", "property": "magnetocrystalline anisotropy and orbital moments", "method": {"name": "r²SCAN with spin–orbit coupling, in the projected form, by second variation, summed by tetrahedra", "program": "dft", "known_error": "On 20 ferromagnetic metals in our tests, given their measured structures and orders, it had the measured easy direction for 16 and the anisotropy constant within a factor of two for 10, but another order can reverse its sign. r²SCAN has no unique form for spins that can tilt. On 60 random magnets with small cells, in the DFT code but with smearing, older PAW data and coarser k-meshes, the spin–orbit part in its multicollinear form, which we trust less, differed from the projected form's by a median of 21%, and had the other sign for 6. In the projected form, second variation came within 10% of self-consistent runs for 56 of the 58 of those that had both."}, "notes": ["The anisotropy is for 0 K, and includes the dipolar energy. We haven't tested the orbital moments against measurements.", "The remaining notes are on the crystal's structure and ground state.", "r²SCAN can give a metal moments that are too large, or that the real one lacks, and can choose the wrong order."], "caution": "Some of these results are doubtful; see the notes after them.", "values": {"anisotropy_constant_MJ_per_m3": -0.53, "anisotropy_energy_meV_per_magnetic_atom": -0.2, "easy_plane_at_right_angles_to": "c", "direction_is_clear_of_the_k_point_error": true, "field_that_turns_it_out_of_the_plane_T": 4.2, "spin_magnetisation_T": 0.32, "orbital_moments_μB": {"spins along c": {"Ni": 0.059, "Pd": 0.024, "Pt": 0.087}, "spins along a": {"Ni": 0.028, "Pd": 0.027, "Pt": 0.105}}}, "structure": {"cell": {"a": 2.801, "c": 7.478}, "sites": [["Ni", "1a", 0, 0, 0], ["Pd", "1b", 0.5, 0.5, 0.2213], ["Pt", "1b", 0.5, 0.5, 0.7824], ["Au", "1a", 0, 0, 0.4982]], "relaxed_in": "r²SCAN", "starting_structure": "a calculated one from the Alexandria database"}, "ground_state": {"method": "r²SCAN", "program": "dft", "energy_above_hull_meV_per_atom": 70, "magnetic_order": "ferromagnetic"}, "notes_on_the_results": {"notes": ["Spin–orbit coupling is added to the collinear state by second variation. In r²SCAN the spin moments within atomic spheres are Ni 1.13, Pd 0.26, Pt 0.31 μB. The magnetic atoms are taken to be those of Ni.", "The spins lie in the plane at right angles to c. Along c they cost 0.195 meV per magnetic atom more, so K = −0.53 MJ/m³, to within about 0.11 from the k-points and how they are summed.", "In meV per magnetic atom, the energy along a less that along c is made of −0.153 from spin–orbit coupling in second variation with smearing, −0.031 from removing the smearing and −0.011 from the dipolar fields between the atoms (without a sample's shape). Half the change in each element's spin–orbit energy is Ni +0.416, Pd −0.571, Pt +0.063, Au +0.060. That splits what two elements cause together equally between them, and would add up to the first part if second order were exact. Here the shares add up to −0.032, which is far from it, so they are at best a rough guide to which element causes the anisotropy.", "Orbital moments are means over a site's atoms, projected on orthogonalised (Löwdin) atomic orbitals, in second variation, and positive where parallel to the atom's spin.", "As a magnet it has no easy axis, and so no magnetic hardness.", "The elements' parts nearly cancel, so second variation may be far off a self-consistent result.", "The dipolar part is summed over the spin density of the run without spin–orbit coupling. It leaves out each atom's field on itself, taking an atom to be all the points that lie nearest to it.", "In its projected form, r²SCAN sees the spin density only along the direction that is being tested, so a tilt of the spins away from that direction has no exchange field.", "By the DFT code's own check, second variation's spin–orbit part may be off even in sign, through terms of higher order in the coupling or too coarse a k-mesh.", "The finest k-mesh has 22,815 points. The directions' energies are summed on it by tetrahedra, which have no smearing but converge more slowly with the k-mesh. The density, the spin and orbital moments and the elements' shares have a Gaussian smearing of 0.1 eV. The PAW data and the cutoff, of 627 eV, are the defaults of the DFT code."]}, "run_times": {"this_property": ["r²SCAN single point (4 atoms, 845 k-points, spin-polarised): 40 s on 4 vCPUs (Intel Xeon).", "NumPy and SciPy, dipolar sum over the spin density: 2 s on 4 vCPUs (Intel Xeon).", "r²SCAN single point with force-theorem magnetic anisotropy, continued from the converged state, 2 runs (4 atoms, 845 k-points, spin-polarised): 6.0 min (6,760-point k-mesh for the non-self-consistent bands) and 12 min (22,815-point k-mesh for the non-self-consistent bands) on 4 vCPUs (Intel Xeon).", "Together these used 75 vCPU-minutes."]}}